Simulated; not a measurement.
{"property": "migration barrier, by several methods", "host": "MgO", "host_structure": "rock-salt", "defect": "interstitial Zn", "charge": 2, "unpaired_electrons": 0, "definition": "The highest point of the lowest path that was found on which the guest can travel without end in at least one direction, counted from the defect's lowest form (a form is a relaxed local minimum), at a fixed charge and spin. As for diffusion in equilibrium, the path needn't pass through that form, though a guest that starts there has to get out of it first. The guest may take a host atom's site while that atom stays beside it (within 3.3 Å for the lowest form, unless the path has a lower one, and about 4.7 Å on the way, or 0.3 Å more in the larger cell). It leaves out the energy to form the defect, and any trapping at others. That path is r²SCAN's, for travel in all three dimensions. A rough first look in r²SCAN tried the charges +2 and 0. This one was taken as the lowest of those over part of the gap. It needn't be the stable one at a given Fermi level.", "in_every_method": "The structures are r²SCAN's, in fixed supercells on the host's r²SCAN lattice, and the other methods' values are at those. A method shares the doubts of those that it builds on. There is no zero-point, thermal or spin–orbit term, and the two functionals have no added dispersion term. The values are for supercells with no spin polarisation, and a state with opposite moments on two parts of the defect can be lower. A charged cell has a uniform background, and no correction, which would nearly cancel in a barrier.", "check_against_measurements": "The only measured barriers of interstitials in oxides were of H, Li and He in TiO₂, SnO₂ and In₂O₃. The methods agreed far better with each other than with those. The search can miss a lower form or path, which no later method would mend, and a measured barrier can include trapping or be along a harder direction.", "methods": [{"method": "r²SCAN", "program": "dft", "how": "Plane-wave PAW DFT, on the host's r²SCAN lattice, with the supercell fixed and all atoms free. Forms were relaxed from many starts and joined by climbing-image elastic bands, in r²SCAN at 420 eV, in 128 sites with one mean-value k-point. The search then went on from its low forms and hops in 250 sites with the Γ point. In all it took 77 relaxations and 39 bands in r²SCAN. r²SCAN's barrier is from single points on the deciding structures, at 520 eV with one mean-value k-point. Those runs were made earlier, and aren't among the times below.", "known_error": "It missed 5 measured barriers in oxides by 0.42 eV on average (at worst 1.16 too low).", "barrier_eV": 0.83}, {"method": "HSE06", "program": "dft", "how": "r²SCAN's value, plus the change from r²SCAN to HSE06 in self-consistent single points, in 128 sites at 520 eV with one mean-value k-point.", "known_error": "It missed 5 measured barriers in oxides by 0.44 eV on average (at worst 1.17 too low).", "barrier_eV": 0.86}, {"method": "RPA+ on r²SCAN's orbitals", "program": "dft", "how": "r²SCAN's value, plus the change from r²SCAN to exact exchange with random-phase correlation and a local short-range correction, evaluated once on r²SCAN's orbitals. That is for the whole cell of 128 sites at 500 eV, without the cores' correlation, at the one k-point (½, ½, 0).", "known_error": "It missed 5 measured barriers in oxides by 0.47 eV on average (at worst 1.16 too low). Another k-point moved its change by up to 0.24 eV in a test with a small gap, and by 0.03 or less in four others.", "barrier_eV": 0.92, "each_run_with_its_scf": ["39.5 minutes on 32 vCPUs, with 31 GiB", "38.6 minutes on 32 vCPUs, with 31 GiB"]}, {"method": "RPA+ on HSE06's orbitals", "program": "dft", "how": "HSE06's value, plus the change from HSE06 to exact exchange with random-phase correlation and a local short-range correction, evaluated once on HSE06's orbitals. That is for the whole cell of 128 sites at 500 eV, without the cores' correlation, at the one k-point (½, ½, 0).", "known_error": "It missed 5 measured barriers in oxides by 0.47 eV on average (at worst 1.16 too low). Other k-points moved its change by up to 0.05 eV in five hops in Si and Ge.", "barrier_eV": 0.92, "each_run_with_its_scf": ["51.2 minutes on 60 vCPUs, with 44 GiB", "44.8 minutes on 60 vCPUs, with 44 GiB"]}, {"method": "CCSD(T) embedded in RPA+", "program": "dft", "how": "The value in RPA+ on HSE06's orbitals, plus the change when coupled cluster with singles, doubles and perturbative triples replaces it for 58 electrons on and around 1 Zn, 4 O and 2 Mg, in the same cell and at the same k-point. It keeps about 8 to 11 virtual natural orbitals for each occupied one, with an MP2 correction for more. The rest of the crystal stays in RPA+.", "known_error": "It missed 5 measured barriers in oxides by 0.46 eV on average (at worst 1.13 too low). A larger region or more virtual orbitals moved it by up to 0.03 eV in five simple closed-shell hops.", "barrier_eV": 0.94, "each_run_with_its_scf_and_rpa": ["62.2 minutes on 60 vCPUs, with 44 GiB", "125.7 minutes on 60 vCPUs, with 44 GiB"]}], "warnings_in_those_runs": {"correlation_precision": "With these settings, the correlated method runs partly below double precision."}, "structures": {"about": "r²SCAN's places in the smaller cell, in Å, of the atoms near the change, at the minimum and then at the saddle, where like atoms are paired by nearness. The saddle needn't lie beside the minimum, so the arrows needn't show a single hop, and an atom's periodic image may be nearer to the guest than the place that is shown. A star marks CCSD(T)'s region.", "unit_cell_ang": [[4.204, 0.0, 0.0], [0.0, 4.204, 0.0], [0.0, 0.0, 4.204]], "supercell_ang": [[0.0, 8.409, 8.409], [8.409, 0.0, 8.409], [8.409, 8.409, 0.0]], "atoms": ["Zn* 0.00 0.00 0.00 → 1.05 0.00 0.00", "O* 1.08 1.08 -1.08 → 1.05 1.24 -1.25", "O* 1.08 -1.08 1.08 → 1.05 -1.25 1.25", "O* -1.08 1.08 1.09 → -0.87 1.04 1.05", "O* -1.08 -1.09 -1.08 → -0.87 -1.05 -1.04", "Mg* 1.30 -1.31 -1.30 → 1.05 -1.53 -1.52", "Mg* 1.30 1.30 1.31 → 1.05 1.52 1.53", "Mg -1.30 1.30 -1.30 → -1.08 1.12 -1.12", "Mg -1.30 -1.30 1.30 → -1.08 -1.13 1.12", "O 3.19 1.06 1.06 → 2.96 1.04 1.04", "O 3.19 -1.07 -1.06 → 2.96 -1.05 -1.04", "Mg 3.19 1.06 -1.06 → 3.17 1.12 -1.12", "Mg 3.19 -1.07 1.06 → 3.17 -1.12 1.12"]}, "run_times": ["r²SCAN single point, in the DFT code, 2 runs (129 atoms): 12 to 14 s each on 16 vCPUs (AMD EPYC).", "HSE06 single point, in the DFT code, 2 runs (129 atoms): 63 to 66 s each on 16 vCPUs (AMD EPYC).", "RPA+ single point on r²SCAN's orbitals, in the DFT code, 2 runs (129 atoms): 2,321 to 2,373 s each on 32 vCPUs (AMD EPYC).", "RPA+ single point on HSE06's orbitals, in the DFT code, 2 runs (129 atoms): 2,688 to 3,073 s each on 60 vCPUs (Intel Xeon).", "CCSD(T) within RPA+ single point on HSE06's orbitals, in the DFT code, 2 runs (129 atoms): 3,735 to 7,542 s each on 60 vCPUs (AMD EPYC, Intel Xeon)."]}